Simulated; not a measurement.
{"formula": "Rb3Ce3CrSe8", "space_group": "R-3m", "property": "Bader charges", "method": {"name": "r²SCAN+rVV10, with Bader's analysis of the density", "program": "our DFT code", "known_error": "In our tests on over 100 crystals, our DFT code's and VASP's mean charges of an element differed by 0.01 e in the median, and by about 0.3 e at most, in perchlorates, where our DFT code's match a calculation with all the electrons."}, "notes": ["Sites are numbered by element in the order of the structure's list, and are given only where an element's atoms differ by 0.05 e or more.", "A Bader charge is not an oxidation state: in a salt it's usually smaller, and in an alloy it also counts how the atoms share the space.", "Our own script averages the atoms' charges, and gives any maximum of the density on a bond between two like atoms of a non-metal or metalloid to those atoms.", "Electrons between the atoms, as in an electride, count as an atom's unless the density has a maximum there.", "The remaining notes are on the crystal's structure and ground state.", "r²SCAN leaves the 4f electron of trivalent Ce at the Fermi level, which can make an insulator a metal. A partly filled 4f shell has several states in r²SCAN, and a calculation can end in one that is up to 0.1 eV per atom above the lowest.", "Without a U, r²SCAN+rVV10 can turn an insulating sulfide or selenide with moments into a metal, as r²SCAN did GaV₄S₈ in our tests, though most such metals had no gap in HSE06 either.", "r²SCAN+rVV10 can give a metal moments that are too large, or that the real one lacks, and can choose the wrong order."], "caution": "The crystal's structure or ground state is in some doubt; see the notes after the results.", "values": {"mean_charges_e": {"Rb": 0.8, "Ce": 1.84, "Cr": 1.31, "Se": -1.16}, "charges_of_unlike_sites_e": {"Se1": -1.23, "Se2": -1.13}, "mean_basin_volumes_Å3": {"Rb": 28.9, "Ce": 20.7, "Cr": 11.8, "Se": 37.9}}, "structure": {"cell": {"a": 8.366, "c": 24.113}, "sites": [["Rb", "9d", 0.5, 0, 0.5], ["Ce", "9e", 0.5, 0, 0], ["Cr", "3a", 0, 0, 0], ["Se", "6c", 0, 0, 0.2654], ["Se", "18h", 0.1519, 0.8481, 0.0614]], "relaxed_in": "r²SCAN+rVV10", "starting_structure": "a calculated one from the Alexandria database"}, "ground_state": {"method": "r²SCAN+rVV10", "program": "our DFT code", "energy_above_hull_meV_per_atom": 72, "magnetic_order": "ferromagnetic", "kind_of_order_is_decided_in_this_method": false}, "notes_on_the_results": {"notes": ["The basins leave out 5% of the cell, where the density is under 0.001 electrons per bohr³.", "The remaining notes are on the crystal's structure and ground state.", "The magnetic order is undecided, since the lowest states are too close to rank with confidence.", "The ground state's Fermi level lies less than 0.1 eV above a gap of about 0.8 eV, with 2 electrons between them for every 15 atoms, and less than 0.1 eV below a gap of about 0.6 eV, with 1 hole between them for every 15 atoms."]}, "run_times": {"this_property": ["Our DFT code, r²SCAN+rVV10 single point with Bader charges (15 atoms, 200 k-points, spin-polarised): 79 s on 16 vCPUs (AMD EPYC)."]}}